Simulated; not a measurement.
{"series": "A radical breaks one of a surface atom's bonds (the etchant: I; the surface: Ge(100)-(2×1), with one I on each dimer atom; the site: 1; the atom's end groups: I; the atom's bonds to the solid: 3; the atom that the radical attacks: the reacting one; the kind of bond: one to the solid)", "what_changes": "the bond", "about": "These values are gathered from the members' own records, and the series may have further members that aren't given here. A pair of members is compared in the methods that have both. The methods disagree on it if two put it in opposite orders, each by more than any stated margin, and it's otherwise too close to tell if one is within that margin. Signs are counted likewise. A percentage is null where the mean size is within the margin. Agreement between methods doesn't show that they're right.", "quantities": [{"quantity": "the adsorption energy, in eV", "methods_and_checks": [{"for": ["to *Ge (a back bond)"], "about": "Plane-wave PAW DFT on slabs in the DFT code, with no zero-point terms. A learned potential proposed the structures, r²SCAN+rVV10 converged them, and any other method is a single point on those. For five abstractions of H from silanes and germane by H or Br atoms in the gas, whose measured activation energies are 0.03 to 0.22 eV, r²SCAN+rVV10 and HSE06-D3(BJ) gave no barrier, and CCSD(T) on r²SCAN+rVV10's paths was 67% too low, so all missed our mark. The highest step of one atom's removal didn't predict the measured activation energies of eight whole etches of Si and SiO₂, and missed our mark. Three of those, all by halogens or their atoms, had a stage for which no path to a stable product was found, and the other five were off by 0.8 eV on average (about 80%). RPBE has no dispersion term, so can put a state that dispersion binds, as it does a large adsorbed molecule, far too high. The methods' agreement is therefore also counted without it."}, {"for": ["to *GeI (a dimer bond)"], "about": "Plane-wave PAW DFT on slabs in the DFT code, with no zero-point terms. A learned potential proposed the structures, r²SCAN+rVV10 converged them, and any other method is a single point on those. For five abstractions of H from silanes and germane by H or Br atoms in the gas, whose measured activation energies are 0.03 to 0.22 eV, r²SCAN+rVV10 and HSE06-D3(BJ) gave no barrier, and CCSD(T) on r²SCAN+rVV10's paths was 67% too low, so all missed our mark. The highest step of one atom's removal didn't predict the measured activation energies of eight whole etches of Si and SiO₂, and missed our mark. Three of those, all by halogens or their atoms, had a stage for which no path to a stable product was found, and the other five were off by 0.8 eV on average (about 80%). RPBE has no dispersion term, so can put a state that dispersion binds, as it does a large adsorbed molecule, far too high. The methods' agreement is therefore also counted without it. A value “on a cluster” is a hybrid's on the slab, corrected to the named method on a cluster that is cut from it, and so isn't independent of that hybrid's."}], "members": [{"member": "to *Ge (a back bond)", "note": "Its own record lists a doubt.", "r²SCAN+rVV10": -0.58, "HSE06-D3(BJ)": -0.58, "rev-vdW-DF2": -0.68, "RPBE": -0.32}, {"member": "to *GeI (a dimer bond)", "note": "Its own record lists a doubt. In its product one of the surface's halogens bridges two atoms.", "r²SCAN+rVV10": -0.58, "HSE06-D3(BJ)": -0.58, "rev-vdW-DF2": -0.68, "RPBE": -0.31, "ωB97M-V on a cluster": -0.33}], "agreement": {"margin": 0.03, "all methods but RPBE and ωB97M-V on a cluster": {"on_each_member's_sign": {"agree": 2, "disagree": 0}, "on_each_pair's_order": {"agree": 0, "disagree": 0, "too_close_to_tell": 1}}, "all methods": {"on_each_member's_sign": {"agree": 2, "disagree": 0}, "on_each_pair's_order": {"agree": 0, "disagree": 0, "too_close_to_tell": 1}}, "HSE06-D3(BJ) against r²SCAN+rVV10": {"on_each_member's_sign": {"agree": 2, "disagree": 0}, "on_each_pair's_order": {"agree": 0, "disagree": 0, "too_close_to_tell": 1}, "mean_difference": 0.0, "mean_absolute_difference_as_percent_of_the_mean_size": 0.0, "mean_absolute_difference_in_changes_between_members_as_percent_of_their_mean_size": null}, "rev-vdW-DF2 against r²SCAN+rVV10": {"on_each_member's_sign": {"agree": 2, "disagree": 0}, "on_each_pair's_order": {"agree": 0, "disagree": 0, "too_close_to_tell": 1}, "mean_difference": -0.1, "mean_absolute_difference_as_percent_of_the_mean_size": 17.2, "mean_absolute_difference_in_changes_between_members_as_percent_of_their_mean_size": null}, "RPBE against r²SCAN+rVV10": {"on_each_member's_sign": {"agree": 2, "disagree": 0}, "on_each_pair's_order": {"agree": 0, "disagree": 0, "too_close_to_tell": 1}, "mean_difference": 0.265, "mean_absolute_difference_as_percent_of_the_mean_size": 45.7, "mean_absolute_difference_in_changes_between_members_as_percent_of_their_mean_size": null}}}]}